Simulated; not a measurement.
{"formula": "Sr2InGeTe5", "space_group": "Cmc2_1", "property": "plasma frequency and Fermi velocity", "method": {"name": "r²SCAN+rVV10", "program": "The DFT code and BoltzTraP2 26.3.1", "known_error": "In our tests on 28 metals, its plasma frequencies missed the measured ones by 13% in the median and were mostly too high, most of all in the magnets Fe and FeSn, at 1.7 and 2.6 times the measured."}, "notes": ["BoltzTraP2 interpolated the bands from 9248 irreducible k-points. The sums over the Fermi surface are at 300 K, without spin–orbit coupling. The plasma frequency is Drude's, unscreened. All electrons are taken to have one mean free path λ, which isn't calculated. Correlations that make electrons heavier are left out."], "structure": {"cell": {"a": 4.407, "b": 20.149, "c": 13.308}, "sites": [["Sr", "4a", 0, 0.1093, 0], ["Sr", "4a", 0, 0.124, 0.3731], ["In", "4a", 0, 0.4256, 0.2281], ["Ge", "4a", 0, 0.2304, 0.6559], ["Te", "4a", 0, 0.0504, 0.6076], ["Te", "4a", 0, 0.2751, 0.0112], ["Te", "4a", 0, 0.2958, 0.3131], ["Te", "4a", 0, 0.362, 0.6824], ["Te", "4a", 0, 0.4982, 0.4028]], "relaxed_in": "r²SCAN+rVV10", "starting_structure": "a calculated one from the Alexandria database"}, "values": {"plasma_frequency_eV": 2.22, "rms_fermi_velocity_1e5_m_per_s": 4.45, "resistivity_times_mean_free_path_1e-16_ohm_m2": 49.5, "lowest_plasma_frequency_eV": 0.47, "highest_plasma_frequency_eV": 3.03, "resistivity_times_mean_free_path_along_best_axis_1e-16_ohm_m2": 29.6, "resistivity_times_mean_free_path_along_worst_axis_1e-16_ohm_m2": 372}, "ground_state": {"method": "r²SCAN+rVV10", "program": "dft", "energy_above_hull_meV_per_atom": 77, "magnetic_order": "none"}, "notes_on_the_results": {"notes": ["The plasma frequency is 3.03 eV along c, 2.32 along a and 0.47 along b, with a root mean square of 2.22. On their own k-mesh, these sums have 0.31 states per eV and atom at the Fermi level.", "The resistivity times λ is 29.6 × 10⁻¹⁶ Ω m² along c, 41.4 along a and 372 along b, with a harmonic mean of 49.5."]}, "run_times": {"this_property": ["r²SCAN+rVV10 single point with band energies, 21 runs (18 atoms, 80 k-points): from 33 s (bands at 34 k-points) to 8.1 min (bands at 1,321 k-points) on 16 vCPUs, summing to 93 min.", "BoltzTraP2, band interpolation and Boltzmann transport, 5 runs (18 atoms, 4 bands): from 2 s (34 irreducible k-points) to 7 s (1,254 irreducible k-points) on 4 vCPUs, summing to 15 s.", "BoltzTraP2, band interpolation and Boltzmann transport, 2 runs (18 atoms, 4 bands): 33 s (3,234 irreducible k-points) and 5.2 min (9,248 irreducible k-points) on 32 vCPUs (Intel Xeon).", "Together these used 28 vCPU-hours."]}}